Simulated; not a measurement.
{"formula": "Mo0.25Nb0.75Se2", "space_group": "P6_3/mmc", "property": "random alloy", "of": {"alloy": "Mo1-xNbxSe2", "x": 0.75}, "method": {"name": "r²SCAN+rVV10 on a special quasirandom cell of 60 atoms, at 0 K and without the entropy of mixing", "program": "The DFT code, and icet 4.0 for the arrangement", "known_error": "We have no test on such alloys, and in our tests on eight alloys of two metals, the mixing energy missed the measured or fitted one by 17 meV per atom on average, and by 48 in Cu–Au."}, "notes": ["In our tests on metals, r²SCAN made strong magnets' moments 14% too large on average, and gave moments to many that have no magnetic order, which can also shift a mixing energy.", "Without a U, r²SCAN's gap in a compound with moments on an open d shell can be several times too narrow, or missing.", "The distances are means over each shared site's 6 nearest atoms.", "The formation energy is relative to bcc Nb, bcc Mo and trigonal Se."], "structure": {"cell": {"a": 3.428, "c": 12.967}, "sites": [[{"Mo": 0.25, "Nb": 0.75}, "2c", "1/3", "2/3", 0.25], ["Se", "4f", "1/3", "2/3", 0.6218]], "relaxed_in": "r²SCAN+rVV10", "starting_structure": "one between the relaxed MoSe2 and NbSe2, both begun in the structure of MoSe2, which is a calculated one from the Materials Project"}, "values": {"mixing_energy_meV_per_atom": 11.2, "interaction_parameter_eV_per_shared_site": 0.18, "formation_energy_eV_per_atom": -0.932, "net_spin_moment_μB_per_atom": 0.12, "mean_sizes_of_spin_moments_in_atomic_spheres_μB": {"Nb": 0.25, "Mo": 0.23}, "density_g_per_cm3": 6.33, "volume_Å3_per_atom": 21.99, "volume_above_vegards_law_percent": -0.5, "mean_nearest_neighbour_distances_Å": {"Mo–Se": 2.56, "Nb–Se": 2.6}}, "ground_state": {"method": "r²SCAN+rVV10", "program": "dft", "energy_above_hull_meV_per_atom": 11}, "notes_on_the_results": {"notes": ["The cell has no gap in r²SCAN+rVV10, so HSE06 wasn't run.", "By a learned potential, MoSe2 would distort in this structure and gain 1 meV per atom. Its energy and volume leave that out, while the alloy's cell was free to distort, so the mixing energy may be too low, and the departure from Vegard's law may be the distortion's.", "By a learned potential, NbSe2 would distort in this structure and gain 2 meV per atom. Its energy and volume leave that out, while the alloy's cell was free to distort, so the mixing energy may be too low, and the departure from Vegard's law may be the distortion's.", "The mixing energy takes the end members on the cell's own k-points, and would be 11.1 meV per atom with them on their usual meshes. In our tests on small cells of metals, the k-points left errors of up to 4 meV per atom in the mixing energy.", "The cell's spins were started in the ferromagnetic order that was found for NbSe2. No other start was tried, so a lower state may exist, and a real alloy's spins may be disordered. The mixing energy is taken from each end member's own lowest state, which for MoSe2 has no moments.", "The structure is the supercell's average, in MoSe2's symmetry, and the atoms lie up to 0.12 Å from its sites. A learned potential took the relaxation's first steps, and DFT finished it.", "Another structure of this formula, one from the Materials Project in space group Pm, is level with the crystal, and has nearly the same volume."]}, "run_times": {"this_property": ["r²SCAN+rVV10 single point, 7 runs (6 atoms): from 8 s (300 k-points, light settings) to 19 s (98 k-points, spin-polarised) on 4 vCPUs, summing to 1.7 min.", "r²SCAN+rVV10 single point, 8 runs: from 5 s (12 atoms, 200 k-points, spin-polarised, light settings) to 54 s (6 atoms, 900 k-points, spin-polarised) on 16 vCPUs (AMD EPYC), summing to 2.7 min.", "r²SCAN+rVV10 single point (60 atoms, 90 k-points, spin-polarised): 4.9 min on 32 vCPUs (AMD EPYC).", "r²SCAN+rVV10 relaxation, 3 runs (6 atoms): from 19 s (98 k-points, 2 steps) to 40 s (98 k-points, 7 steps) on 4 vCPUs (Intel Xeon), summing to 85 s.", "r²SCAN+rVV10 relaxation, 7 runs (spin-polarised): from 9 s (6 atoms, 363 k-points, 7 steps) to 16 min (60 atoms, 32 k-points, 8 steps) on 16 vCPUs (AMD EPYC), summing to 18 min.", "r²SCAN+rVV10 single point with band energies, 3 runs (6 atoms, 300 k-points): from 7 s (bands at 20 k-points) to 29 s (bands at 97 k-points) on 4 vCPUs (Intel Xeon), summing to 46 s.", "r²SCAN+rVV10 single point with band energies, 2 runs (6 atoms, 768 k-points, spin-polarised): 10 s (bands at 29 k-points) and 15 s (bands at 144 k-points) on 16 vCPUs (AMD EPYC).", "The learned potential PET-MAD, first guess at the structure, which DFT may not use (6 atoms): 9 s on 4 vCPUs (AMD EPYC).", "The learned potential PET-OMat, relaxations of the shaken end members, with the choice of their supercell (60 atoms): 2.9 min on 4 vCPUs (AMD EPYC).", "icet and the learned potential PET-OMat, search for a special quasirandom structure, and its relaxation to start DFT from (60 atoms): 1.9 min on 4 vCPUs (AMD EPYC).", "r²SCAN+rVV10 relaxation, unconverged, 2 runs (60 atoms, 32 k-points, spin-polarised): 22 min (7 steps) and 29 min (6 steps) on 16 vCPUs (AMD EPYC).", "Together these used 22 vCPU-hours.", "Its runs, timed or not, include those on its pure end members."]}}